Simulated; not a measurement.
{"formula": "Ni3ZnGa2", "space_group": "P4/mmm", "property": "Bader charges", "method": {"name": "r²SCAN, with Bader's analysis of the density", "program": "our DFT code", "known_error": "In our tests on over 100 crystals, our DFT code's and VASP's mean charges of an element differed by 0.01 e in the median, and by about 0.3 e at most, in perchlorates, where our DFT code's match a calculation with all the electrons."}, "notes": ["A Bader charge is not an oxidation state: in a salt it's usually smaller, and in an alloy it also counts how the atoms share the space.", "Our own script averages the atoms' charges, and gives any maximum of the density on a bond between two like atoms of a non-metal or metalloid to those atoms.", "Electrons between the atoms, as in an electride, count as an atom's unless the density has a maximum there."], "structure": {"cell": {"a": 2.874, "c": 8.578}, "sites": [["Ni", "1a", 0, 0, 0], ["Ni", "2g", 0, 0, 0.3291], ["Zn", "1d", 0.5, 0.5, 0.5], ["Ga", "2h", 0.5, 0.5, 0.1687]], "relaxed_in": "r²SCAN", "starting_structure": "a calculated one from the Alexandria database"}, "values": {"mean_charges_e": {"Ni": -0.31, "Zn": 0.25, "Ga": 0.35}, "mean_basin_volumes_Å3": {"Ni": 12.0, "Zn": 11.4, "Ga": 11.7}}, "ground_state": {"method": "r²SCAN", "program": "our DFT code", "energy_above_hull_meV_per_atom": 25, "magnetic_order": "none"}, "run_times": {"this_property": ["Our DFT code, r²SCAN single point with Bader charges (6 atoms, 1,152 k-points): 14 s on 4 vCPUs (AMD EPYC)."]}}